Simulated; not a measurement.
{"molecule": "WCl5(PMe3)", "what": "How pentachloro(trimethylphosphine)tungsten ionises, takes up an electron and breaks into ions, in the gas", "formula": "C3H9Cl5PW", "ligands": {"PMe3": "trimethylphosphine"}, "about": "Each species is calculated as one molecule in vacuum, in its lowest form found. Molecules are chosen to fill series, and some have never been made.", "series": ["The ions of MCl5(PMe3), in the gas", "The ions of WCl5L (L neutral), in the gas", "Ions by the loss of Cl from MCl5(PMe3), in the gas", "Ions by the loss of Cl from WCl5L (L neutral), in the gas", "Ions by the loss of PMe3 from MCl5(PMe3), in the gas", "Ions by the loss of L from WCl5L (L neutral), in the gas"], "method": {"program": "PySCF 2.15.1, with density fitting. Our own code converges most of its orbitals, by direct minimisation, moves the atoms, and does some of its sums in a faster order.", "structures": "Relaxed in ωB97X-D3(BJ) and def2-TZVP (def2-SVP on C and H past 12 atoms), with core potentials beyond Kr, and with diffuse s and p functions for an anion. Differences of its forces gave the harmonic vibrations. Hirshfeld's charges and spins rest on spherical, spin-restricted Hartree–Fock atoms in their ground configurations, with fractional fillings.", "search": "A neutral's shapes, conformers and spins were searched with the learned potential OrbMol-v2, and then with DFT. Each ion was relaxed in its likely spins, first in def2-SVP, from the neutral's structure, from forms that the potential proposed and, with up to 8 atoms, from stretched and bent ones. It's the lowest form that any start reached, even if its bonds changed. Other isomers weren't searched for, and may lie lower.", "energies": "Differences of single points on those structures, with all electrons and scalar relativity (X2C), in x2c-TZVPPall with diffuse s, p and d functions (on H, x2c-TZVPall with a diffuse s). Each electronic state is the lowest found in ωB97X-D3(BJ), and the other methods start from it. Open shells are unrestricted, and so is a singlet where that was found to lower it. The main method is ωB97M-V, whose VV10 term is added after convergence, and B2GP-PLYP is a double hybrid. Each species has the spin that is lowest in ωB97M-V, unless all three other functionals put another lower. PBE0, and r²SCAN more so, tend to spread a hole or an extra electron too widely, which makes such ions too stable. An anion counts only if it holds its electron, in ωB97M-V and at its own structure, since the energy of one that doesn't depends on the basis.", "shared_terms": "Every method's value includes the same spin–orbit shift, from two-component X2C with Boettger's screening, in a split-valence basis, with 30% exact and 70% non-collinear Slater exchange, whose spin part is scaled where a transition metal's spin would otherwise change. In tests that scaling itself lowered a state by up to 0.14 eV (2% of an ionisation energy), and which states had it isn't recorded. The shift can also miss much of a degenerate level's lowering, which matters most in small radicals of heavy metals. Adiabatic values and thresholds are for 0 K, with the same unscaled zero-point energies. Vertical ones have none. An affinity is positive where the anion lies below the neutral.", "neutrals_whose_search_was_refined_in_PBE0-D3(BJ)_in_dft": ["WCl5(PMe3)", "WCl5", "PMe3"]}, "checks_against_measurements": ["On 24 measured vertical ionisation energies of transition metals' compounds (d⁰ and d¹⁰ halides and oxides, metallocenes and two carbonyls), ωB97M-V is off by a mean of 0.22 eV (2.3%), which passes the limit of 5% that was set beforehand, as do its trends. It had no case like this one, so this counts as unchecked.", "On 23 measured adiabatic ionisation energies of transition metals' compounds (small oxides, carbonyls, Cp compounds and three monofluorides), ωB97M-V is off by a mean of 0.22 eV (2.9%), which passes the limit of 5% that was set beforehand, as do its trends. It had no case like this one, so this counts as unchecked.", "On 36 measured adiabatic electron affinities of transition metals' compounds (mostly oxides and carbonyls, with only two halides), ωB97M-V is off by a mean of 0.20 eV (9.8%), which passes the limit of 12% that was set beforehand, as do its trends. It had no case like this one, so this counts as unchecked.", "On 14 measured vertical detachment energies (two thirds of them of metal halides' closed-shell anions), ωB97M-V is off by a mean of 0.13 eV (2.7%), but that is too few to judge. It gave no value for 1 more. Its mean signed error is -2.0%, and its largest is 0.22 eV. Its differences between related molecules are 17% off, and 5 of the 5 that are clearly not zero have the right sign. The other methods' mean errors are PBE0-D3(BJ) 11.1% on 14, r²SCAN-D4 15.0% on 14, B2GP-PLYP-D3(BJ) 5.4% on 14, CCSD(T) 1.2% on 14.", "On 16 measured thresholds of dissociative ionisation (of halomethanes, three hydrides and three carbonyls), ωB97M-V is off by a mean of 0.25 eV (2.1%), which passes the limit of 3% that was set beforehand, as do its trends. It had no case like this one, so this counts as unchecked.", "Vertical affinities and the other thresholds have no check of their own."], "check_of_the_search": "120 of these molecules, of up to 25 atoms, were drawn at random and calculated again from other starts, with twice the search. Of 63 main-group ones, 59 kept their ionisation energies and adiabatic affinity within 0.05 eV (about 0.5% of an ionisation energy), and in 1 a value changed by over 0.2 eV or only one search found the ion. Of 57 with a transition metal, 54 kept their ionisation energies and adiabatic affinity within 0.05 eV (about 0.5% of an ionisation energy), and in none a value changed by over 0.2 eV or only one search found the ion.", "check_in_a_second_code": "Psi4 1.11 repeated ωB97M-V's single points for 56 small molecules drawn at random, from its own first guess and with no search for the electronic state. Of 99 adiabatic ionisation energies and affinities, 88 agree within 0.02 eV (about 0.2% of an ionisation energy, or 1% of an affinity), and 9 differ by over 0.1 eV. In 8 of those Psi4's total energies are the higher, as they would be if it stopped in a higher state. The median difference is 0.3 meV. ", "doubts": ["Some of these results are doubtful; see the notes after them."], "ionisation": {"vertical_ionisation_energy": {"eV": {"ωB97M-V": 8.18, "PBE0-D3(BJ)": 7.84, "r²SCAN-D4": 7.58, "B2GP-PLYP-D3(BJ)": 7.66}, "agreement": "They agree on its sign, and span 0.60 eV (7% of ωB97M-V's).", "of_which_eV": {"spin–orbit": 0.09}}, "adiabatic_ionisation_energy": {"eV": {"ωB97M-V": 7.98, "PBE0-D3(BJ)": 7.66, "r²SCAN-D4": 7.46, "B2GP-PLYP-D3(BJ)": 7.53}, "agreement": "They agree on its sign, and span 0.52 eV (7% of ωB97M-V's).", "of_which_eV": {"zero-point": 0.02, "spin–orbit": 0.09}}, "the_ion's_relaxation_from_the_neutral's_structure_in_ωB97M-V_eV": -0.22, "the_orbital_that_is_emptied_in_ωB97M-V": {"percent_on": {"W 5d": 63, "Cl 3p": 33}, "rms_radius_Å": 1.8, "without_that_electron_it_is_a": "singlet"}}, "attachment": {"vertical_electron_affinity": {"eV": {"ωB97M-V": 3.0, "PBE0-D3(BJ)": 2.74, "r²SCAN-D4": 2.55, "B2GP-PLYP-D3(BJ)": 2.69}, "agreement": "They agree on its sign, and span 0.45 eV (15% of ωB97M-V's).", "of_which_eV": {"spin–orbit": 0.07}}, "adiabatic_electron_affinity": {"eV": {"ωB97M-V": 3.32, "PBE0-D3(BJ)": 3.03, "r²SCAN-D4": 2.9, "B2GP-PLYP-D3(BJ)": 2.99}, "agreement": "They agree on its sign, and span 0.42 eV (13% of ωB97M-V's).", "of_which_eV": {"zero-point": 0.03, "spin–orbit": 0.01}}, "anion's_vertical_detachment_energy": {"eV": {"ωB97M-V": 3.6, "PBE0-D3(BJ)": 3.29, "r²SCAN-D4": 3.06, "B2GP-PLYP-D3(BJ)": 3.24}, "agreement": "They agree on its sign, and span 0.54 eV (15% of ωB97M-V's).", "of_which_eV": {"spin–orbit": -0.02}}, "the_ion's_relaxation_from_the_neutral's_structure_in_ωB97M-V_eV": -0.35, "the_extra_electron's_orbital_in_the_relaxed_anion_in_ωB97M-V": {"percent_on": {"W 5d": 67, "Cl 3p": 29}, "rms_radius_Å": 1.8, "without_that_electron_it_is_a": "doublet"}}, "breaking": {"a_threshold_is": "The least energy that an electron has to bring, for two parts at rest in their lowest forms. An ion can appear later than that, since no barrier or rate of breaking is calculated, and attachment happens only at the molecule's resonances, which aren't calculated either. A negative threshold means that the step gives out energy. To break a bond into neutrals or an ion pair, an electron usually has to excite the molecule first, which can take several eV more than the energy given. Only the breaks that are listed were calculated, and another, such as one within a ligand or the loss of H2 or HX, may need less.", "breaks": [{"parts": [{"species": "WCl4(PMe3)", "name": "tetrachloro(trimethylphosphine)tungsten", "spins": {"WCl4(PMe3)": "triplet", "WCl4(PMe3)⁺": "doublet", "WCl4(PMe3)⁻": "quartet"}, "in_ωB97M-V_eV": {"adiabatic ionisation energy": 7.52, "adiabatic electron affinity": 2.17}}, {"species": "Cl", "name": "chlorine atom", "spins": {"Cl": "doublet", "Cl⁺": "triplet", "Cl⁻": "singlet"}, "in_ωB97M-V_eV": {"adiabatic ionisation energy": 12.99, "adiabatic electron affinity": 3.59}}], "thresholds": [{"bond dissociation energy at 0 K": "WCl5(PMe3) → WCl4(PMe3) + Cl", "eV": {"ωB97M-V": 2.55, "PBE0-D3(BJ)": 2.7, "r²SCAN-D4": 2.86, "B2GP-PLYP-D3(BJ)": 2.8}, "agreement": "They agree on its sign, and span 0.31 eV (12% of ωB97M-V's).", "of_which_eV": {"zero-point": -0.05, "spin–orbit": 0.0}}, {"dissociative ionisation": "e⁻ + WCl5(PMe3) → WCl4(PMe3)⁺ + Cl + 2 e⁻", "eV": {"ωB97M-V": 10.07, "PBE0-D3(BJ)": 9.99, "r²SCAN-D4": 10.02, "B2GP-PLYP-D3(BJ)": 10.03}, "agreement": "They agree on its sign, and span 0.08 eV (1% of ωB97M-V's).", "of_which_eV": {"zero-point": -0.04, "spin–orbit": -0.02}, "dissociation_energy_of_WCl5(PMe3)⁺_into_these_in_ωB97M-V_eV": 2.09}, {"dissociative ionisation": "e⁻ + WCl5(PMe3) → WCl4(PMe3) + Cl⁺ + 2 e⁻", "eV": {"ωB97M-V": 15.53, "PBE0-D3(BJ)": 15.67, "r²SCAN-D4": 15.89, "B2GP-PLYP-D3(BJ)": 15.69}, "agreement": "They agree on its sign, and span 0.36 eV (2% of ωB97M-V's).", "of_which_eV": {"zero-point": -0.05, "spin–orbit": 0.03}, "dissociation_energy_of_WCl5(PMe3)⁺_into_these_in_ωB97M-V_eV": 7.56}, {"dissociative attachment": "e⁻ + WCl5(PMe3) → WCl4(PMe3)⁻ + Cl", "eV": {"ωB97M-V": 0.38, "PBE0-D3(BJ)": 0.7, "r²SCAN-D4": 0.94, "B2GP-PLYP-D3(BJ)": 0.83}, "agreement": "They agree on its sign, and span 0.56 eV (147% of ωB97M-V's).", "of_which_eV": {"zero-point": -0.09, "spin–orbit": 0.0}, "dissociation_energy_of_WCl5(PMe3)⁻_into_these_in_ωB97M-V_eV": 3.7}, {"dissociative attachment": "e⁻ + WCl5(PMe3) → WCl4(PMe3) + Cl⁻", "eV": {"ωB97M-V": -1.04, "PBE0-D3(BJ)": -0.82, "r²SCAN-D4": -0.71, "B2GP-PLYP-D3(BJ)": -0.71}, "agreement": "They agree on its sign, and span 0.33 eV (32% of ωB97M-V's).", "of_which_eV": {"zero-point": -0.05, "spin–orbit": 0.04}, "dissociation_energy_of_WCl5(PMe3)⁻_into_these_in_ωB97M-V_eV": 2.28}, {"ion pair": "e⁻ + WCl5(PMe3) → WCl4(PMe3)⁺ + Cl⁻ + e⁻", "eV": {"ωB97M-V": 6.49, "PBE0-D3(BJ)": 6.47, "r²SCAN-D4": 6.45, "B2GP-PLYP-D3(BJ)": 6.52}, "agreement": "They agree on its sign, and span 0.07 eV (1% of ωB97M-V's).", "of_which_eV": {"zero-point": -0.04, "spin–orbit": 0.02}}]}, {"parts": [{"species": "WCl5", "name": "tungsten pentachloride", "spins": {"WCl5": "doublet", "WCl5⁺": "singlet", "WCl5⁻": "triplet"}, "in_ωB97M-V_eV": {"adiabatic ionisation energy": 8.82, "adiabatic electron affinity": 3.58}}, {"species": "PMe3", "name": "trimethylphosphine", "spins": {"PMe3": "singlet", "PMe3⁺": "doublet"}, "in_ωB97M-V_eV": {"adiabatic ionisation energy": 7.79}, "notes": ["No form of PMe3⁻ was found that holds its electron and lies less than 1 eV above PMe3, in ωB97X-D3(BJ) and without zero-point energy."]}], "thresholds": [{"bond dissociation energy at 0 K": "WCl5(PMe3) → WCl5 + PMe3", "eV": {"ωB97M-V": 1.53, "PBE0-D3(BJ)": 1.64, "r²SCAN-D4": 1.52, "B2GP-PLYP-D3(BJ)": 1.74}, "agreement": "They agree on its sign, and span 0.22 eV (14% of ωB97M-V's).", "of_which_eV": {"zero-point": -0.08, "spin–orbit": -0.03}}, {"dissociative ionisation": "e⁻ + WCl5(PMe3) → WCl5⁺ + PMe3 + 2 e⁻", "eV": {"ωB97M-V": 10.35, "PBE0-D3(BJ)": 10.19, "r²SCAN-D4": 9.85, "B2GP-PLYP-D3(BJ)": 10.15}, "agreement": "They agree on its sign, and span 0.50 eV (5% of ωB97M-V's).", "of_which_eV": {"zero-point": -0.06, "spin–orbit": 0.08}, "dissociation_energy_of_WCl5(PMe3)⁺_into_these_in_ωB97M-V_eV": 2.38}, {"dissociative ionisation": "e⁻ + WCl5(PMe3) → WCl5 + PMe3⁺ + 2 e⁻", "eV": {"ωB97M-V": 9.32, "PBE0-D3(BJ)": 9.21, "r²SCAN-D4": 9.03, "B2GP-PLYP-D3(BJ)": 9.42}, "agreement": "They agree on its sign, and span 0.39 eV (4% of ωB97M-V's).", "of_which_eV": {"zero-point": -0.09, "spin–orbit": -0.03}, "dissociation_energy_of_WCl5(PMe3)⁺_into_these_in_ωB97M-V_eV": 1.35}, {"dissociative attachment": "e⁻ + WCl5(PMe3) → WCl5⁻ + PMe3", "eV": {"ωB97M-V": -2.04, "PBE0-D3(BJ)": -1.66, "r²SCAN-D4": -1.6, "B2GP-PLYP-D3(BJ)": -1.53}, "agreement": "They agree on its sign, and span 0.51 eV (25% of ωB97M-V's).", "of_which_eV": {"zero-point": -0.1, "spin–orbit": 0.03}, "dissociation_energy_of_WCl5(PMe3)⁻_into_these_in_ωB97M-V_eV": 1.27}, {"ion pair": "e⁻ + WCl5(PMe3) → WCl5⁻ + PMe3⁺ + e⁻", "eV": {"ωB97M-V": 5.75, "PBE0-D3(BJ)": 5.92, "r²SCAN-D4": 5.91, "B2GP-PLYP-D3(BJ)": 6.15}, "agreement": "They agree on its sign, and span 0.40 eV (7% of ωB97M-V's).", "of_which_eV": {"zero-point": -0.11, "spin–orbit": 0.03}}]}], "notes": ["In ωB97M-V the lowest dissociative ionisation here is e⁻ + WCl5(PMe3) → WCl5 + PMe3⁺ + 2 e⁻, at 9.32 eV. It's the lowest in the other methods too.", "In ωB97M-V the lowest dissociative attachment here is e⁻ + WCl5(PMe3) → WCl5⁻ + PMe3, at -2.04 eV. It's the lowest in the other methods too."]}, "structures": [{"species": "WCl5(PMe3)", "spin": "doublet", "⟨S²⟩_in_ωB97M-V": 0.75, "in_ωB97X-D3(BJ)": {"parts": [{"part": "W", "count": 1, "Hirshfeld_charge_e": 0.41, "Hirshfeld_spin": 0.74}, {"part": "Cl", "count": 2, "distances_Å": {"W–Cl": 2.323}, "Hirshfeld_charge_e": -0.19, "Hirshfeld_spin": 0.09}, {"part": "Cl", "count": 1, "distances_Å": {"W–Cl": 2.307}, "Hirshfeld_charge_e": -0.12, "Hirshfeld_spin": 0.01}, {"part": "Cl", "count": 1, "distances_Å": {"W–Cl": 2.275}, "Hirshfeld_charge_e": -0.1, "Hirshfeld_spin": -0.01}, {"part": "Cl", "count": 1, "distances_Å": {"W–Cl": 2.283}, "Hirshfeld_charge_e": -0.15, "Hirshfeld_spin": 0.06}, {"part": "PMe3", "count": 1, "distances_Å": {"W–P": 2.551}, "Hirshfeld_charge_e": 0.33, "Hirshfeld_spin": 0.02}], "angles_degrees": {"Cl–W–Cl": [88, 91, 93, 105, 162, 174], "Cl–W–P": [77, 85, 88, 170]}, "zero_point_energy_eV": 3.351, "atoms_Å": "W 0.000 0.000 0.000; Cl 0.069 -2.260 -0.531; Cl 0.034 2.203 0.735; Cl 1.406 0.510 -1.756; Cl -0.772 -0.591 2.057; Cl -1.883 0.338 -1.245; C 3.322 -1.526 0.198; P 2.318 -0.274 1.031; C 2.357 -0.768 2.773; C 3.303 1.242 0.984; H 4.330 -1.551 0.638; H 2.839 -2.506 0.311; H 3.388 -1.293 -0.872; H 1.844 -1.732 2.892; H 3.399 -0.857 3.115; H 1.831 -0.017 3.379; H 3.370 1.606 -0.049; H 4.312 1.045 1.375; H 2.809 2.011 1.592"}}, {"species": "WCl5(PMe3)⁺", "spin": "singlet", "spins_relaxed": ["singlet", "triplet"], "starts_relaxed": {"by the learned potential": 40, "by DFT": 6}, "in_ωB97X-D3(BJ)": {"parts": [{"part": "W", "count": 1, "Hirshfeld_charge_e": 0.54}, {"part": "Cl", "count": 1, "distances_Å": {"W–Cl": 2.226}, "Hirshfeld_charge_e": 0.02}, {"part": "Cl", "count": 3, "distances_Å": {"W–Cl": 2.25}, "Hirshfeld_charge_e": -0.01}, {"part": "Cl", "count": 1, "distances_Å": {"W–Cl": 2.271}, "Hirshfeld_charge_e": -0.03}, {"part": "PMe3", "count": 1, "distances_Å": {"W–P": 2.594}, "Hirshfeld_charge_e": 0.48}], "angles_degrees": {"Cl–W–Cl": [88, 90, 91, 94, 97, 98, 101, 165], "Cl–W–P": [78, 82, 84, 87, 172]}, "zero_point_energy_eV": 3.375, "atoms_Å": "W 0.000 0.000 0.000; Cl 0.131 2.104 0.715; Cl -0.881 0.395 -2.033; Cl 1.989 -0.239 -1.015; Cl -2.090 -0.301 0.836; Cl 0.907 -0.954 1.832; C -0.850 -3.493 0.838; P -0.446 -2.484 -0.601; C -1.833 -2.684 -1.736; C 0.962 -3.296 -1.382; H -1.151 -4.491 0.487; H 0.026 -3.594 1.492; H -1.677 -3.046 1.405; H -2.053 -3.757 -1.838; H -2.721 -2.169 -1.346; H -1.580 -2.274 -2.722; H 0.709 -4.348 -1.579; H 1.836 -3.252 -0.716; H 1.208 -2.798 -2.330"}}, {"species": "WCl5(PMe3)⁻", "spin": "triplet", "⟨S²⟩_in_ωB97M-V": 2.01, "spins_relaxed": ["singlet", "triplet"], "electronic_energies_of_other_low_spins_over_this_one_eV": {"singlet": {"ωB97M-V": 0.32, "PBE0-D3(BJ)": 0.31, "r²SCAN-D4": 0.29, "B2GP-PLYP-D3(BJ)": 0.3, "note": "This is a mixture of spins (⟨S²⟩ is 1.00 in ωB97M-V), so the pure singlet's gap may differ much. It's probably about twice as large."}}, "starts_relaxed": {"by the learned potential": 40, "by DFT": 6}, "in_ωB97X-D3(BJ)": {"parts": [{"part": "W", "count": 1, "Hirshfeld_charge_e": 0.28, "Hirshfeld_spin": 1.5}, {"part": "Cl", "count": 1, "distances_Å": {"W–Cl": 2.389}, "Hirshfeld_charge_e": -0.35, "Hirshfeld_spin": 0.12}, {"part": "Cl", "count": 4, "distances_Å": {"W–Cl": 2.373}, "Hirshfeld_charge_e": -0.26, "Hirshfeld_spin": 0.07}, {"part": "PMe3", "count": 1, "distances_Å": {"W–P": 2.482}, "Hirshfeld_charge_e": 0.12, "Hirshfeld_spin": 0.09}], "angles_degrees": {"Cl–W–Cl": [89, 90, 91, 93, 174], "Cl–W–P": [84, 85, 89, 90, 176]}, "zero_point_energy_eV": 3.319, "atoms_Å": "W 0.000 0.000 0.000; Cl 0.173 -1.744 1.624; Cl -1.327 -1.329 -1.450; Cl -1.932 0.913 1.025; Cl 1.942 -0.703 -1.153; Cl 1.340 1.492 1.253; C 0.523 1.461 -3.295; P -0.334 1.755 -1.722; C -2.061 1.983 -2.235; C 0.180 3.430 -1.246; H 1.606 1.437 -3.114; H 0.225 0.470 -3.667; H 0.274 2.237 -4.036; H -2.654 2.268 -1.356; H -2.139 2.755 -3.017; H -2.443 1.023 -2.608; H -0.348 3.701 -0.321; H 1.256 3.423 -1.025; H -0.044 4.158 -2.041"}}], "notes_on_the_results": {"doubts": ["ωB97M-V lies 0.38 eV outside the other functionals' range for e⁻ + WCl5(PMe3) → WCl5⁻ + PMe3 (and over 0.3 eV for the anion's vertical detachment energy, the adiabatic ionisation energy, the vertical ionisation energy and 1 more threshold), so the main value is unsure. In smaller compounds of transition metals where it did so, CCSD(T) usually lay towards the others."]}, "run_times": ["ωB97X-D3(BJ) relaxations of a neutral species, with its vibrations, and its single points in four functionals and with spin–orbit coupling, and its ions at that structure, its Hartree–Fock orbitals and its dipole in small fields, in PySCF, 2 runs (18 to 19 atoms): 3,445 to 3,953 s each on 16 vCPUs (AMD EPYC, Intel Xeon).", "search over the ions' shapes, conformers and spins, with the learned potential OrbMol-v2, 4 runs (6 to 19 atoms): 29 to 162 s each on 4 vCPUs (AMD EPYC).", "ωB97X-D3(BJ) relaxations of a cation, with its vibrations, and its single points in four functionals and with spin–orbit coupling, in PySCF, 2 runs (18 to 19 atoms): 1,744 to 2,234 s each on 16 vCPUs (AMD EPYC).", "ωB97X-D3(BJ) relaxations of an anion, with its vibrations, and its single points in four functionals and with spin–orbit coupling, in PySCF, 2 runs (18 to 19 atoms): 3,730 to 4,384 s each on 16 vCPUs (AMD EPYC).", "search over shapes, conformers and spins, with the learned potential OrbMol-v2 (18 atoms): 118 s on 4 vCPUs (AMD EPYC).", "ωB97X-D3(BJ) relaxations of a neutral species, with its vibrations, and its single points in four functionals and with spin–orbit coupling, and its ions at that structure, its Hartree–Fock orbitals and its dipole in small fields, in PySCF, 2 runs (1 to 13 atoms): 20 to 248 s each on 4 vCPUs (AMD EPYC).", "ωB97X-D3(BJ) relaxations of a cation, with its vibrations, and its single points in four functionals and with spin–orbit coupling, in PySCF, 2 runs (1 to 13 atoms): 14 to 298 s each on 4 vCPUs (AMD EPYC).", "ωB97X-D3(BJ) relaxations of an anion, with its vibrations, and its single points in four functionals and with spin–orbit coupling, in PySCF (1 atoms): 13 s on 4 vCPUs (AMD EPYC).", "ωB97X-D3(BJ) relaxations of a neutral species, with its vibrations, and its single points in four functionals and with spin–orbit coupling, and its ions at that structure, its Hartree–Fock orbitals and its dipole in small fields, in PySCF (6 atoms): 1,777 s on 8 vCPUs (AMD EPYC).", "ωB97X-D3(BJ) relaxations of a cation, with its vibrations, and its single points in four functionals and with spin–orbit coupling, in PySCF (6 atoms): 1,019 s on 8 vCPUs (AMD EPYC).", "ωB97X-D3(BJ) relaxations of an anion, with its vibrations, and its single points in four functionals and with spin–orbit coupling, in PySCF (6 atoms): 2,728 s on 8 vCPUs (AMD EPYC).", "ωB97X-D3(BJ) relaxations of an anion, in PySCF (13 atoms): 48 s on 4 vCPUs (AMD EPYC)."]}